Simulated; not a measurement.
{"formula": "BaNiCuGe", "space_group": "R3m", "property": "plasma frequency and Fermi velocity", "method": {"name": "r²SCAN", "program": "The DFT code and BoltzTraP2 26.3.1", "known_error": "In our tests on 28 metals, its plasma frequencies missed the measured ones by 13% in the median and were mostly too high, most of all in the magnets Fe and FeSn, at 1.7 and 2.6 times the measured."}, "notes": ["BoltzTraP2 interpolated the bands from 264 irreducible k-points. The sums over the Fermi surface are at 300 K, without spin–orbit coupling. The plasma frequency is Drude's, unscreened. All electrons are taken to have one mean free path λ, which isn't calculated. Correlations that make electrons heavier are left out."], "values": {"plasma_frequency_eV": 3.92, "rms_fermi_velocity_1e5_m_per_s": 5.5, "resistivity_times_mean_free_path_1e-16_ohm_m2": 19.6, "lowest_plasma_frequency_eV": 1.34, "highest_plasma_frequency_eV": 4.71, "resistivity_times_mean_free_path_along_best_axis_1e-16_ohm_m2": 14.2, "resistivity_times_mean_free_path_along_worst_axis_1e-16_ohm_m2": 85.5}, "structure": {"cell": {"a": 4.147, "c": 17.233}, "sites": [["Ba", "3a", 0, 0, 0], ["Ni", "3a", 0, 0, 0.4954], ["Cu", "3a", 0, 0, 0.8106], ["Ge", "3a", 0, 0, 0.1928]], "relaxed_in": "r²SCAN", "starting_structure": "a calculated one from the Alexandria database"}, "ground_state": {"method": "r²SCAN", "program": "dft", "energy_above_hull_meV_per_atom": 110, "magnetic_order": "none"}, "notes_on_the_results": {"notes": ["The plasma frequency is 4.71 eV in the ab plane and 1.34 along c, with a root mean square of 3.92. On their own k-mesh, these sums have 0.42 states per eV and atom at the Fermi level.", "The resistivity times λ is 14.2 × 10⁻¹⁶ Ω m² in the ab plane and 85.5 along c, with a harmonic mean of 19.6."]}, "run_times": {"this_property": ["r²SCAN single point with band energies, 3 runs (4 atoms, 675 k-points): from 17 s (bands at 133 k-points) to 45 s (bands at 264 k-points) on 4 vCPUs, summing to 88 s.", "BoltzTraP2, band interpolation and Boltzmann transport, 2 runs (4 atoms, 3 bands): 5 s (133 irreducible k-points) and 6 s (264 irreducible k-points) on 4 vCPUs (AMD EPYC).", "Together these used 6.6 vCPU-minutes."]}}